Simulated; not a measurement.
{"material": "P-6m2 NbN(10-11) on Im-3m W(111)", "family": "joints between two conductors", "design": {"substrate": "W", "film": "NbN P-6m2", "fit": 1}, "method": "One abrupt interface between two stoichiometric slabs in vacuum, at 0 K, with the film strained to the substrate. Each crystal was relaxed beforehand in r²SCAN+rVV10 in VASP. The learned potential PET-MAD ranked its faces and endings, and with D3 chose the arrangement, and but for a ferromagnet set the film's thinning and inner displacements and each slab's far face, which DFT holds as they are. r²SCAN+rVV10 in our DFT code (PAW, 480 eV, dipole correction) relaxed up to 6 Å on each side of the interface, and the same atoms of each slab alone, for up to three pairs of endings. The values are those of the pair with the highest work of separation less what its two cuts cost in the potential.", "check_against_measurements": {"summary": "The works were compared with published values for 30 pairs. The 6 pairs of solid elements, whose values rest on estimated surface energies, were 0.27 J/m² off (root mean square), but the 24 of a metal on a carbide, nitride or boride, mostly measured as liquid drops and then raised by 28% (the median by which the solid metals' calculated surface energies exceed their liquids' measured surface tensions), were 1.3 J/m² too high on average, and their differences hardly beat predicting none (1.15 against 1.26 J/m²). The work functions of 41 faces, nearly all of elements, were 0.31 eV off, and 0.11 eV too low on average. Works between other compounds, and the distance, are unchecked. About a fifth of the library was added after this comparison: most of its magnets, ordered alloys and semimetals, every crystal of over 24 atoms, and those with Pr, Nd or a noble gas.", "properties": {"work of separation": {"bar": "missed, with an error in a change of 1.18 J/m², against a bar of 0.45 and 1.44 for predicting no change", "least_change_taken_as_resolved": "1.45 J/m²"}, "contact potential": {"bar": "missed, with an error in a change of 0.41 eV, against a bar of 0.30 and 0.82 for predicting no change", "least_change_taken_as_resolved": "0.45 eV"}}}, "warnings": ["Nothing tests whether the two crystals would react, or whether this interface could be grown. Other faces, endings or oxygen contents can give very different values."], "substrate": {"formula": "W", "space_group": "Im-3m", "lattice_lengths_A": [3.159, 3.159, 3.159], "face": "(111)", "cells_in_the_ending": 1, "outer_planes_before_relaxing": "W, W at 0.9 Å, W at 1.8 Å, W at 2.7 Å", "bare_work_function_eV": 4.26}, "film": {"formula": "NbN", "space_group": "P-6m2", "lattice_lengths_A": [2.948, 2.948, 2.873], "face": "(10-11)", "cells_in_the_ending": 1, "outer_planes_before_relaxing": "Nb, N at 0.3 Å, Nb at 1.9 Å, N at 2.2 Å", "bare_work_function_eV": 3.55}, "fit": "6 cells of NbN(10-11) on 4 of W(111), with [10-1-2] along [1-21], in 69.1 Å² and 136 atoms; the film is strained by +1.0% and +0.7% in the plane and −0.3% along its normal", "values": {"work_of_separation_J_per_m2": 5.11, "shortest_distance_across_A": 2.04, "contact_potential_eV": -0.71}, "standard_errors": {}, "definitions": {"work_of_separation_J_per_m2": "The energy to part the interface into two relaxed slabs, with the film still strained.", "shortest_distance_across_A": "The shortest distance between an atom of the substrate and one of the film.", "contact_potential_eV": "The film's work function less the substrate's, on the bare faces that join."}, "search": ["the learned potential PET-MAD, with D3's dispersion, relaxed 32 placings, and has a work of separation of 5.51 J/m² for this one", "NbN ends, before relaxing and in one cell of its face, in Nb, N at 0.3 Å, Nb at 1.9 Å, N at 2.2 Å"], "other_endings": [], "bonding": "shortest distance across 2.04 Å (N–W, the film's atom first); contacts within 1.17 times their covalent radii and 0.7 Å of both atoms' shortest: N–W 7.2 per nm² at 2.04–2.38 Å, Nb–W 23.1 per nm² at 2.70–3.37 Å", "structure": {"cell_A": [[0.0, 7.738, 0.0], [-8.935, 0.0, 0.0], [0.0, 0.0, 38.4]], "symbols": "W W W W W W W W W W W W W W W W W W W W W W W W W W W W W W W W W W W W W W W W W W W W W W W W W W W W N Nb N Nb N Nb N Nb N Nb N Nb N Nb N Nb N Nb N Nb N Nb N Nb N Nb N Nb N Nb N Nb N Nb N Nb N Nb N Nb N Nb N Nb N Nb N Nb N Nb N Nb N Nb N Nb N Nb N Nb N Nb N Nb N Nb N Nb N Nb N Nb N Nb N Nb N Nb N Nb N Nb N Nb", "substrate_atoms": 52, "positions_from_the_learned_potential_A": [[-4.46, 7.73, 7.23], [-2.23, 1.29, 7.96], [-4.46, 2.57, 8.74], [-6.7, 3.87, 9.71], [-2.23, 1.29, 10.63], [-4.47, 2.58, 11.54], [-4.47, -0.0, 12.46], [-2.23, 1.29, 13.36], [-4.48, 2.58, 14.28], [-4.47, 0.0, 15.15], [-2.24, 1.28, 16.1], [-4.42, 2.57, 16.98], [-4.42, 7.71, 17.82], [-6.7, 3.87, 7.23], [-4.46, 5.15, 7.96], [-6.7, 6.44, 8.74], [-8.93, 7.74, 9.71], [-4.46, 5.16, 10.63], [-6.7, 6.45, 11.54], [-6.7, 3.87, 12.46], [-4.48, 5.16, 13.37], [-6.7, 6.45, 14.29], [-6.7, 3.86, 15.23], [-4.48, 5.14, 16.14], [-6.7, 6.42, 16.95], [-6.71, 3.77, 17.99], [-8.93, 7.73, 7.23], [-6.69, 1.29, 7.96], [-8.93, 2.57, 8.74], [-2.23, 3.87, 9.71], [-6.7, 1.29, 10.63], [-8.93, 2.58, 11.54], [0.0, 0.0, 12.46], [-6.7, 1.29, 13.39], [-8.93, 2.58, 14.28], [-0.0, 0.0, 15.15], [-6.71, 1.29, 16.21], [-0.06, 2.57, 16.98], [-0.06, 7.7, 17.82], [-2.23, 3.87, 7.23], [-8.93, 5.15, 7.96], [-2.23, 6.44, 8.74], [-4.46, 7.74, 9.71], [-8.93, 5.16, 10.63], [-2.23, 6.45, 11.54], [-2.23, 3.87, 12.46], [-8.92, 5.16, 13.37], [-2.24, 6.45, 14.26], [-2.24, 3.88, 15.11], [-8.93, 5.14, 16.14], [-2.24, 6.47, 16.96], [-2.24, 3.92, 17.76], [-5.22, 6.72, 31.17], [-3.73, 0.45, 30.93], [-5.22, 1.02, 29.36], [-5.22, 6.55, 29.06], [-3.73, 7.06, 27.45], [-5.22, 0.96, 27.14], [-3.73, 1.48, 25.56], [-3.73, 6.99, 25.24], [-5.21, 7.51, 23.67], [-3.72, 1.41, 23.32], [-3.73, 5.76, 21.73], [-5.21, 7.46, 21.47], [-3.78, 0.13, 19.84], [-2.25, 1.72, 19.33], [-6.71, 2.85, 31.17], [-5.22, 4.31, 30.93], [-6.71, 4.89, 29.36], [-6.71, 2.68, 29.06], [-5.22, 3.19, 27.45], [-6.71, 4.83, 27.14], [-5.22, 5.34, 25.56], [-5.22, 3.12, 25.24], [-6.71, 3.65, 23.67], [-5.21, 5.29, 23.34], [-5.21, 1.94, 21.8], [-6.71, 3.61, 21.45], [-5.33, 4.11, 19.87], [-3.79, 5.65, 19.44], [-8.2, 6.72, 31.17], [-6.7, 0.45, 30.93], [-8.2, 1.02, 29.36], [-8.2, 6.55, 29.06], [-6.71, 7.06, 27.45], [-8.2, 0.96, 27.14], [-6.71, 1.48, 25.56], [-6.71, 6.99, 25.24], [-8.21, 7.51, 23.67], [-6.71, 1.43, 23.35], [-6.71, 5.82, 21.82], [-8.22, 7.46, 21.47], [-6.71, 0.29, 20.08], [-5.3, 1.89, 19.58], [-0.75, 2.85, 31.17], [-8.19, 4.31, 30.93], [-0.75, 4.89, 29.36], [-0.75, 2.68, 29.06], [-8.2, 3.19, 27.45], [-0.75, 4.83, 27.14], [-8.2, 5.34, 25.56], [-8.2, 3.12, 25.24], [-0.76, 3.63, 23.64], [-8.21, 5.29, 23.34], [-8.22, 1.94, 21.8], [-0.75, 3.54, 21.38], [-8.09, 4.11, 19.87], [-6.71, 5.92, 19.61], [-2.24, 6.72, 31.17], [-0.75, 0.45, 30.93], [-2.24, 1.02, 29.36], [-2.24, 6.55, 29.06], [-0.75, 7.06, 27.45], [-2.24, 0.96, 27.14], [-0.76, 1.48, 25.56], [-0.76, 6.99, 25.24], [-2.24, 7.49, 23.63], [-0.77, 1.41, 23.32], [-0.76, 5.76, 21.73], [-2.25, 7.4, 21.36], [-0.71, 0.13, 19.84], [-8.12, 1.89, 19.58], [-3.73, 2.85, 31.17], [-2.24, 4.31, 30.93], [-3.73, 4.89, 29.36], [-3.73, 2.68, 29.06], [-2.24, 3.19, 27.45], [-3.73, 4.83, 27.14], [-2.24, 5.34, 25.56], [-2.24, 3.12, 25.24], [-3.73, 3.63, 23.64], [-2.25, 5.27, 23.31], [-2.24, 1.89, 21.7], [-3.73, 3.54, 21.38], [-2.24, 3.94, 19.82], [-0.7, 5.65, 19.45]], "relaxed_positions_A": [[-4.46, 7.73, 7.23], [-2.23, 1.29, 7.96], [-4.46, 2.57, 8.74], [-6.7, 3.87, 9.71], [-2.23, 1.29, 10.63], [-4.47, 2.58, 11.54], [-4.47, 0.0, 12.46], [-2.23, 1.29, 13.37], [-4.48, 2.58, 14.27], [-4.46, 0.0, 15.17], [-2.23, 1.28, 16.09], [-4.41, 2.58, 16.97], [-4.41, 7.73, 17.83], [-6.7, 3.87, 7.23], [-4.46, 5.15, 7.96], [-6.7, 6.44, 8.74], [-8.93, 7.74, 9.71], [-4.46, 5.16, 10.63], [-6.7, 6.45, 11.54], [-6.7, 3.87, 12.46], [-4.48, 5.16, 13.38], [-6.7, 6.44, 14.29], [-6.7, 3.86, 15.22], [-4.48, 5.14, 16.12], [-6.7, 6.43, 16.97], [-6.7, 3.77, 17.97], [-8.93, 7.73, 7.23], [-6.69, 1.29, 7.96], [-8.93, 2.57, 8.74], [-2.23, 3.87, 9.71], [-6.7, 1.29, 10.63], [-8.93, 2.58, 11.54], [0.0, 0.0, 12.46], [-6.7, 1.29, 13.4], [-8.93, 2.58, 14.27], [-0.0, 0.0, 15.17], [-6.7, 1.29, 16.18], [-0.06, 2.58, 16.97], [-0.06, 7.73, 17.84], [-2.23, 3.87, 7.23], [-8.93, 5.15, 7.96], [-2.23, 6.44, 8.74], [-4.46, 7.74, 9.71], [-8.93, 5.16, 10.63], [-2.23, 6.45, 11.54], [-2.23, 3.87, 12.46], [-8.92, 5.16, 13.38], [-2.23, 6.45, 14.25], [-2.23, 3.89, 15.13], [-8.92, 5.14, 16.12], [-2.23, 6.46, 16.98], [-2.23, 3.92, 17.78], [-5.22, 6.7, 31.18], [-3.72, 0.43, 30.93], [-5.22, 1.01, 29.36], [-5.22, 6.54, 29.06], [-3.73, 7.04, 27.45], [-5.22, 0.95, 27.14], [-3.73, 1.46, 25.56], [-3.73, 6.98, 25.24], [-5.21, 7.49, 23.67], [-3.72, 1.4, 23.34], [-3.72, 5.76, 21.74], [-5.21, 7.46, 21.48], [-3.78, 0.14, 19.83], [-2.24, 1.71, 19.4], [-6.71, 2.84, 31.18], [-5.21, 4.3, 30.93], [-6.71, 4.87, 29.36], [-6.71, 2.67, 29.06], [-5.22, 3.17, 27.45], [-6.71, 4.81, 27.14], [-5.22, 5.33, 25.56], [-5.22, 3.11, 25.24], [-6.71, 3.64, 23.67], [-5.21, 5.27, 23.35], [-5.2, 1.93, 21.81], [-6.71, 3.6, 21.46], [-5.33, 4.11, 19.87], [-3.8, 5.66, 19.48], [-8.2, 6.7, 31.18], [-6.7, 0.43, 30.93], [-8.2, 1.01, 29.36], [-8.2, 6.54, 29.06], [-6.71, 7.04, 27.45], [-8.2, 0.95, 27.14], [-6.71, 1.46, 25.56], [-6.71, 6.98, 25.24], [-8.21, 7.5, 23.67], [-6.71, 1.42, 23.36], [-6.71, 5.81, 21.83], [-8.21, 7.46, 21.48], [-6.71, 0.31, 20.1], [-5.31, 1.89, 19.59], [-0.75, 2.84, 31.18], [-8.19, 4.3, 30.93], [-0.75, 4.87, 29.36], [-0.75, 2.67, 29.06], [-8.2, 3.17, 27.45], [-0.75, 4.81, 27.14], [-8.2, 5.33, 25.56], [-8.2, 3.11, 25.24], [-0.76, 3.62, 23.65], [-8.21, 5.27, 23.35], [-8.22, 1.93, 21.81], [-0.76, 3.54, 21.41], [-8.09, 4.11, 19.87], [-6.71, 5.91, 19.62], [-2.24, 6.7, 31.18], [-0.75, 0.43, 30.93], [-2.24, 1.01, 29.36], [-2.24, 6.54, 29.06], [-0.75, 7.04, 27.45], [-2.24, 0.95, 27.14], [-0.75, 1.46, 25.56], [-0.75, 6.98, 25.24], [-2.24, 7.48, 23.64], [-0.77, 1.4, 23.34], [-0.76, 5.76, 21.74], [-2.24, 7.4, 21.39], [-0.7, 0.14, 19.83], [-8.12, 1.89, 19.59], [-3.73, 2.84, 31.18], [-2.24, 4.3, 30.93], [-3.73, 4.87, 29.36], [-3.73, 2.67, 29.06], [-2.24, 3.17, 27.45], [-3.73, 4.81, 27.14], [-2.24, 5.33, 25.56], [-2.24, 3.11, 25.24], [-3.72, 3.62, 23.65], [-2.24, 5.26, 23.33], [-2.24, 1.88, 21.71], [-3.73, 3.54, 21.41], [-2.24, 3.96, 19.82], [-0.68, 5.66, 19.48]], "largest_force_eV_per_A": 0.019}, "run_times": ["structure search with the learned potential PET-MAD and D3 (136 atoms): 206 s on 16 vCPUs (AMD EPYC).", "r²SCAN+rVV10 relaxation of a slab in our DFT code, 3 runs (52 to 136 atoms): 54 to 191 s each on 16 vCPUs (AMD EPYC).", "r²SCAN+rVV10 single point of a slab in our DFT code, 3 runs (52 to 136 atoms): 45 to 344 s each on 16 vCPUs (AMD EPYC, Intel Xeon)."]}